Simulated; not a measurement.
{"formula": "CaB3O3(OH)5·H2O", "space_group": "P-1", "property": "surface energy and band edges", "of": {"face": "(0 1 0)", "termination": "H (out of O2H), with H at 0.76 Å, 2 O (out of O2H) at 1.02 Å and H at 1.31 Å beneath it as cut"}, "method": {"name": "r²SCAN+rVV10 on a slab, with HSE06 for the band edges that are marked so", "program": "dft", "known_error": "In our tests on ten faces, ionisation energies were on average 0.4 eV off in HSE06 and 0.8 in r²SCAN, and up to 1.1 and 1.7 too low (MgO), and seven faces' affinities 0.3 and 0.4 eV off on average, and up to 0.9 and 1.2; the surface energy is untested."}, "notes": ["Layers, chains or molecules can stay where the learned potential left them, with forces under the limit, so the outer atoms' moves are unsure.", "The cut isn't flat, but goes round some atoms.", "The cut breaks only hydrogen bonds, 11.4 H···O (1.75 to 1.82 Å) per nm², for the two new faces together.", "The slab is bare and stoichiometric. A learned potential (PET-OMat) chose its cut and starting positions, from which r²SCAN+rVV10 relaxed it, with its middle held. A reconstruction may have been missed.", "The remaining notes are on the crystal's structure and ground state.", "The gap in r²SCAN+rVV10 is typically 20 to 30% too narrow, by our tests."], "caution": "Some of these results are doubtful; see the notes after them.", "structure": {"cell": {"a": 6.416, "b": 6.546, "c": 8.17, "alpha": 86.74, "beta": 89.57, "gamma": 77.45}, "sites": [["Ca", "2i", 0.2446, 0.4907, 0.1237], ["H", "2i", 0.0538, 0.8734, 0.2854], ["H", "2i", 0.0603, 0.3345, 0.4013], ["H", "2i", 0.1516, 0.0404, 0.0849], ["H", "2i", 0.2242, 0.4552, 0.4748], ["H", "2i", 0.2699, 0.7593, 0.5604], ["H", "2i", 0.3344, 0.0795, 0.4001], ["H", "2i", 0.3574, 0.8214, 0.8442], ["B", "2i", 0.1684, 0.208, 0.8676], ["B", "2i", 0.3011, 0.5408, 0.7622], ["B", "2i", 0.4909, 0.1787, 0.6983], ["O", "2i", 0.0415, 0.8374, 0.1734], ["O", "2i", 0.1487, 0.437, 0.8453], ["O", "2i", 0.198, 0.6584, 0.6161], ["O", "2i", 0.2088, 0.1591, 0.0416], ["O", "2i", 0.2114, 0.3488, 0.3971], ["O", "2i", 0.3331, 0.0897, 0.7621], ["O", "2i", 0.3442, 0.929, 0.393], ["O", "2i", 0.3794, 0.6728, 0.8794], ["O", "2i", 0.4949, 0.3841, 0.7174]], "relaxed_in": "r²SCAN+rVV10", "starting_structure": "a measured one from the Crystallography Open Database", "slab": {"atoms": 120, "thickness_A": 19.1, "surface_cell": {"a": 6.42, "b": 8.17, "gamma": 90.4}}}, "values": {"surface_energy_J_per_m2": 0.33, "ionisation_energy_eV": 6.31, "electron_affinity_eV": 0.1, "ionisation_energy_hse06_eV": 7.17, "electron_affinity_hse06_eV": -0.41, "tensile_surface_stress_averaged_over_directions_N_per_m": 0.0, "outer_atoms_move_out_from_slab_middle_A": {"H": -0.04}}, "ground_state": {"method": "r²SCAN+rVV10", "program": "dft", "energy_above_hull_meV_per_atom": 2, "magnetic_order": "none"}, "notes_on_the_results": {"notes": ["The gap is wider than any in our tests, so the band edges may be off by more than in those.", "Another cut of this face gives 0.37 J/m²."]}, "run_times": {"this_property": ["The learned potential PET-OMat, first guess at the structure, which DFT may not use (40 atoms): 27 s on 4 vCPUs (AMD EPYC).", "The learned potential PET-OMat, screening and relaxations of candidate slabs, 5 runs: from 12 s (at most 128 atoms) to 9.8 min (at most 200 atoms, 1 face) on 16 vCPUs, summing to 31 min.", "r²SCAN+rVV10 relaxation in a fixed cell, 8 runs (cell with vacuum): from 20 s (80 atoms, 6 k-points, 7 steps) to 3.1 min (320 atoms, 4 k-points, 8 steps) on 16 vCPUs, summing to 9.2 min.", "r²SCAN+rVV10 single point, 15 runs: from 6 s (40 atoms, 48 k-points) to 1.9 min (320 atoms, 4 k-points, cell with vacuum) on 16 vCPUs, summing to 7.1 min.", "r²SCAN+rVV10 single point with band energies, 6 runs: from 5 s (40 atoms, 18 k-points, bands at 1 k-point) to 4.5 min (320 atoms, 4 k-points, bands at 14 k-points, cell with vacuum) on 16 vCPUs, summing to 7.7 min.", "HSE06 single point with band energies (40 atoms, 18 k-points, bands at 1 k-point): 15 s on 16 vCPUs (AMD EPYC).", "HSE06 single point, 4 runs (cell with vacuum): from 30 s (80 atoms, 4 k-points) to 3.3 min (200 atoms, 2 k-points) on 16 vCPUs (AMD EPYC), summing to 5.1 min.", "Together these used 16 vCPU-hours.", "These runs were for 4 cuts of its faces together."]}}